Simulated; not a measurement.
{"formula": "CaWO4", "space_group": "I4_1/a", "property": "barrier to an ion's migration", "of": {"ion": "Ca", "charge": 2, "mechanism": "interstitial", "path": "the easiest"}, "method": {"name": "HSE06 in a supercell, on paths from nudged elastic bands in the learned potential PET-MAD", "program": "The DFT code, with UPET 0.3.1 and ASE 3.30 for the paths", "known_error": "In our tests on 21 barriers of charged defects in insulators, nearly all of them vacancies, HSE06 missed the measured one by 0.16 eV on average and was too low in 17, where r²SCAN missed by 0.13 eV."}, "notes": ["The barrier is the least energy, above the lowest form of one isolated interstitial, at which the hops that were found join into an endless path. The energy to make the interstitial, its binding to other defects, and zero-point motion are left out.", "The potential's own figures, the hops' lengths and the size corrections come from structures that the learned potential PET-MAD relaxed and DFT didn't. The potential was trained on r²SCAN, and has no notion of charge.", "Each energy has its own size correction, for the strain between the defect and its periodic copies, which the potential finds in a cell of 288 atoms. By a sum over point charges, the charge's interaction with its copies makes the barrier too high by about 0.6 eV divided by the static permittivity, which wasn't calculated.", "HSE06 samples the supercell's whole zone with one special k-point.", "The search follows a limited number of forms and hops, and can miss a lower path.", "Fixed settings of the search for hops, unless a run says otherwise: BFGS relaxes the defect's forms to 0.015 eV/Å or for 150 steps, whichever comes first. Each hop is first relaxed halfway along, in up to 5 of the roomiest ways past the atoms in between. Only hops that may bear on a barrier, and a few more, get a band, by one of those ways. Another way gets one only if its middle lies below that band's top, so a lower way can be missed. A band starts with 5 to 9 images between its ends, and has springs of 1 eV/Å² and the improved tangent. FIRE moves it to 0.3 eV/Å or for 25 steps, and then, with its top image climbing and looser limits for the others, to 0.04 eV/Å or for 80 steps. A band that passes a resting place is split there. A top image that hasn't settled is then moved on its own, by BFGS. A hop is given up if its ends relax to other places, if over 0.12 eV/Å is left on its top image, or if an atom jumps over 2.2 Å between images. In a larger cell BFGS relaxes each form and saddle to 0.01 eV/Å or for 110 steps, with a saddle kept from moving along its unstable mode, or along its band if none is found. It counts as lost there if its fastest atom's distance to one of its 4 nearest neighbours changes by over 0.3 Å. Any band still running 120 minutes into the search is stopped, and so is any relaxation at 180 minutes.", "Fixed settings of the denser bands in PET-MAD: up to 12 hops that still have no saddle, and may decide the easiest path or the barrier that was asked for, get such bands from two starts, and keep the lower. Those have 7 to 35 images between their ends, whatever number the run has set, and springs of 5 eV/Å². FIRE moves them whole for up to 250 steps, and only then do their top images climb, by BFGS. They are given up 220 minutes into the search, and in this potential the search's other two limits on time are 180 minutes longer than usual.", "Fixed settings of DFT's correction of a hop: it takes up to 10 quasi-Newton steps, which start from the potential's force constants and move no atom over 0.2 Å. They end once the next is predicted to change the energy by under 0.02 eV, or 0.06 after the last that is allowed, and that change is added. A saddle whose first forces reach 0.15 eV/Å (rms) is also tested by a step off it, if any step is left. HSE06 takes its own such steps after the semilocal functional's, from that one's geometry and force constants wherever it has settled the cell.", "The values leave out spin–orbit coupling.", "The remaining notes are on the crystal's structure and ground state.", "In a wide-gap oxide of Ti, V, Nb, Ta, Mo or W, the gap in r²SCAN is typically 0 to 15% below the measured edge of absorption, by our tests."], "structure": {"origin_choice": 2, "cell": {"a": 5.243, "c": 11.341}, "sites": [["Ca", "4a", 0, 0.25, 0.125], ["W", "4b", 0, 0.25, 0.625], ["O", "16f", 0.1535, 0.0087, 0.711]], "relaxed_in": "r²SCAN", "starting_structure": "a calculated one from the Materials Project"}, "values": {"barrier_eV": 0.41, "path_crosses_the_crystal": "along a, or along a like direction in a separate row", "hops_calculated_in_DFT": [{"between": "form A and form A", "atoms_move_by_Å": [2.64, 2.62], "saddle_above_the_lowest_form_eV": 0.41}, {"between": "form B and form B", "atoms_move_by_Å": [2.64, 2.62], "saddle_above_the_lowest_form_eV": 0.45}], "energy_above_the_lowest_form_eV": {"form A": 0.0, "form B": 0.0}, "neighbours_of_the_ion_that_moves_farthest": {"at_the_limiting_saddle": "5 O at 2.17 to 2.29 Å and 3 W at 2.98 to 3.27 Å", "nearest_other_atom_there": "Ca at 2.98 Å", "nearest_O_there_had_they_not_moved": "1.77 to 2.48 Å"}, "size_correction_in_the_barrier_eV": -0.07, "by_the_learned_potential_alone": {"barrier_eV": 0.38, "energies_along_the_limiting_hop_without_size_correction_eV": [0.0, 0.19, 0.41, 0.45, 0.38, 0.17, 0.0], "limiting_hop_bows_by_Å": 0.2}}, "ground_state": {"method": "r²SCAN", "program": "dft", "energy_above_hull_meV_per_atom": 0, "magnetic_order": "none"}, "notes_on_the_results": {"notes": ["The supercell has 72 atoms and repeats every 10.0 Å, with the crystal's lattice held. The interstitial is made by adding Ca²⁺, against a uniform background charge, so no polaron goes with it. The lattice is r²SCAN's, and HSE06's own could give another barrier. The potential has no notion of charge, so its own energies may be those of another charge.", "As the potential relaxes it, without DFT, the interstitial can rest in several forms. Form A is at (0.00, 0.25, 0.40), with 6 O at 2.19 to 2.31 Å, 3 W at 2.95 Å and 3 Ca at 2.97 to 3.23 Å. Form B, which is 0.01 eV higher, is at (0.00, 0.75, 0.14), with 6 O at 2.17 to 2.33 Å, 1 more O at 2.88 Å, 3 W at 2.94 Å and 3 Ca at 2.97 to 3.20 Å.", "For comparison, r²SCAN by the DFT code puts the limiting saddle 0.46 eV above the same form of the interstitial, with the same correction for the cell's size, where HSE06 has 0.41.", "On the interstitial as r²SCAN had relaxed it, HSE06 found forces of 0.37 eV/Å (rms), and took 1 step, which moved atoms by up to 0.04 Å. On the saddle as r²SCAN had relaxed it, HSE06 found forces of 0.37 eV/Å (rms), and took 1 step, which moved atoms by up to 0.04 Å.", "Of 28 candidate hops, the potential has a finished band for 19. The search dropped 3 of the 28 beforehand, for lying over about 5 eV halfway or for sliding to another resting place. With no correction for the cell's size, it has the limiting hop's top at 0.45 eV. The lowest hops that this calculation left to the potential are one from form A to form B, in which 2 atoms move together, by 3.07 and 3.02 Å, with its top at 1.42 eV; one from form A to form B, of 3.70 Å, at 1.50 eV; one from form A to form B, in which 2 atoms move together, by 2.62 and 2.62 Å, at 1.50 eV. Those with no finished band include one from form B to form B, in which 2 atoms move, by 4.54 and 2.64 Å, whose roughly relaxed middle lies at 0.41 eV (though its saddle is probably over 1.26).", "In the supercell the potential has 0.45 eV for the saddle that limits its own easiest path, and on the same structures, with no atom moved, a second potential, PET-OMat, has 0.75 eV.", "The remaining notes are on the crystal's structure and ground state.", "The crystal's relaxation began in space group C2/c with 12 atoms in the primitive cell, and ended within 0.03 Å of the higher symmetry of space group I4_1/a.", "An estimate puts this formula's other structure higher. It rests on a stored DFT result in the DFT code's r²SCAN+rVV10, shifted by a fit to the scale of the DFT code's r²SCAN. Only the shift depends on a structure that a learned potential relaxed."]}, "run_times": {"this_property": ["HSE06 single point, 11 runs: from 9 s (12 atoms, 3×3×3 k-mesh) to 51 s (73 atoms, 1 k-point, charged cell) on 16 vCPUs (AMD EPYC), summing to 7.6 min.", "r²SCAN single point, 6 runs: from 5 s (12 atoms, 3×3×3 k-mesh) to 28 s (73 atoms, 1 k-point, charged cell) on 4 vCPUs (AMD EPYC), summing to 2.1 min.", "The learned potential PET-MAD, relaxations and nudged elastic bands for an interstitial's hops, then single points of the smaller cell in PET-OMat (73 atoms, at least 19 paths, minima and saddles relaxed again with 289 atoms): 5.1 h on 16 vCPUs (AMD EPYC).", "The learned potential PET-MAD, finite-difference Hessian to precondition DFT's steps, 4 runs (73 atoms): 57 to 77 s each on 4 vCPUs, summing to 4.2 min.", "r²SCAN single point, 3 runs (73 atoms, 1 k-point, charged cell): 29 to 32 s each on 4 vCPUs (AMD EPYC), summing to 92 s.", "Together these used 85 vCPU-hours."]}}